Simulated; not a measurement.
{"formula": "BiTiTeO6", "space_group": "P-31c", "property": "electric field gradients and quadrupole couplings", "method": {"name": "r²SCAN", "program": "dft", "known_error": "In our tests on 74 crystals, none a known magnet or with a U, 83 quadrupole couplings lay typically 10% from the measured ones, but small ones can be far off, and in four salts with nearly degenerate d orbitals Fe's Mössbauer splittings were mostly 1.6 to 3 times too large."}, "notes": ["The gradients are for atoms at rest. Vzz is the tensor's principal value of largest size. A coupling is the size of eQVzz/h, for the isotope's tabulated quadrupole moment Q (Stone, IAEA, INDC(NDS)-0833, 2021, and for Bi arXiv:2503.19488). The gradients are calculated with harder PAW data than usual, which can change the gradients at elements other than Bi by about a tenth.", "Spin–orbit coupling is left out, which can move the gradients at and beside Bi and Te. In our tests it moved some heavy elements' by next to nothing, and Bi's in Bi₂Se₃ by over half.", "The gradients are those of the magnetic state, whose order, uneven filling of the orbitals or slight distortion can give a site a gradient or an asymmetry that the structure's symmetry forbids. Where it makes a site's atoms differ, the largest is given. An NQR line leaves out the hyperfine field of that order, which would split it.", "The remaining notes are on the crystal's structure and ground state.", "r²SCAN can choose the wrong magnetic order, or give one to a crystal that really has none."], "caution": "The crystal's structure or ground state is in some doubt; see the notes after the results.", "values": {"sites": {"Bi": {"Vzz_1e21_V_per_m2": -5.23, "asymmetry": 0.0, "Vzz_axis": "along c", "isotope": "209Bi", "quadrupole_coupling_size_MHz": 53.3, "highest_NQR_line_MHz": 8.89}, "Ti": {"Vzz_1e21_V_per_m2": 1.15, "asymmetry": 0.0, "isotope": "49Ti", "quadrupole_coupling_size_MHz": 6.89, "highest_NQR_line_MHz": 1.48}, "Te": {"Vzz_1e21_V_per_m2": 2.08, "asymmetry": 0.0}, "O": {"Vzz_1e21_V_per_m2": 8.52, "asymmetry": 0.63, "isotope": "17O", "quadrupole_coupling_size_MHz": 5.27, "highest_NQR_line_MHz": 1.48}}}, "structure": {"cell": {"a": 5.302, "c": 9.88}, "sites": [["Bi", "2b", 0, 0, 0], ["Ti", "2c", "1/3", "2/3", 0.25], ["Te", "2d", "2/3", "1/3", 0.25], ["O", "12i", 0.0054, 0.3705, 0.1405]], "relaxed_in": "r²SCAN", "starting_structure": "a calculated one from the Alexandria database"}, "ground_state": {"method": "r²SCAN", "program": "dft", "energy_above_hull_meV_per_atom": 128, "magnetic_order": "antiferromagnetic"}, "notes_on_the_results": {"notes": ["By Löwdin's projections, Bi's p orbital along the axis of Vzz holds 0.50 electrons, and the two across it 0.48 each on average. These counts move charge from anions to cations, so they compare only between sites with like neighbours, and to about 0.03 electron. In our tests an imbalance of under 0.2 electron followed the gradient poorly.", "The remaining notes are on the crystal's structure and ground state.", "In r²SCAN, a gap as narrow as this crystal's is often half the real one, or less."]}, "run_times": {"this_property": ["r²SCAN single point with electric field gradients (18 atoms, 196 k-points, spin-polarised, 800 eV cutoff): 52 s on 16 vCPUs (AMD EPYC).", "r²SCAN single point (18 atoms, 196 k-points, spin-polarised): 34 s on 16 vCPUs (AMD EPYC).", "Together these used 23 vCPU-minutes."]}}